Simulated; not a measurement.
{"formula": "MoTe2", "space_group": "P6_3/mmc", "property": "Seebeck coefficient against doping and temperature", "of": {"carriers": "electrons"}, "method": {"name": "Boltzmann equation at a constant relaxation time, on r²SCAN's bands with spin–orbit coupling and without rVV10", "program": "The DFT code and BoltzTraP2 26.3.1", "known_error": "In our tests on 18 doped crystals with gaps under 1 eV in r²SCAN, it missed 76 measured coefficients by 24 μV/K in the median, and nine in ten by under 100. Our checks add no k-points between the lines that a note describes, so a value can occasionally be off by several times what they show, above all where many bands cross near an edge, as in a supercell."}, "notes": ["Each mass is that of one parabolic band with as many electrons and the same conductivity or Seebeck coefficient. Those are of the electrons alone, and count the undoped crystal's own among them.", "The values without an axis are for grains of all orientations side by side.", "While one sign of carrier conducts, the coefficient depends on how the relaxation time changes with energy, and not on its length. The second set of values has scattering in proportion to the density of states, which in doped crystals missed measurements by more, nearly always falling short, and sometimes had the wrong sign.", "Doping only moves the Fermi level in the static crystal's bands, which is crude at 10²¹ per cm³. Phonon drag and polarons are left out, and whether the crystal can be so doped or so heated isn't calculated.", "The remaining notes are on the crystal's structure and ground state.", "Without spin–orbit coupling, a narrow gap in r²SCAN+rVV10 of a compound of Sb, Te, Hg or Tl can be too wide as well as too narrow."], "caution": "Some of these results are doubtful; see the notes after them.", "structure": {"cell": {"a": 3.542, "c": 14.18}, "sites": [["Mo", "2c", "1/3", "2/3", 0.25], ["Te", "4f", "1/3", "2/3", 0.6234]], "relaxed_in": "r²SCAN+rVV10", "starting_structure": "a measured one from the Crystallography Open Database"}, "values": {"net_doping_per_cm3": [1e+18, 1e+19, 1e+20, 1e+21], "seebeck_coefficient_microvolt_per_K": {"300 K": [-582, -385, -200, -79], "600 K": [-691, -496, -302, -134], "900 K": [-336, -528, -357, -173]}, "seebeck_coefficient_with_scattering_by_density_of_states_microvolt_per_K": {"300 K": [-520, -323, -137, null], "600 K": [-610, -414, -221, -63], "900 K": [-273, -450, -279, -103]}, "seebeck_coefficient_by_axis_microvolt_per_K": {"a": {"300 K": [-584, -387, -202, -82], "600 K": [-694, -499, -305, -135], "900 K": [-268, -523, -358, -172]}, "c": {"300 K": [-578, -380, null, null], "600 K": [-685, -489, -295, null], "900 K": [-517, -540, -356, null]}}, "conductivity_over_relaxation_time_1e18_per_ohm_m_s": {"300 K": [0.049, 0.48, 4.7, 38], "600 K": [0.041, 0.4, 4.0, 34], "900 K": [0.1, 0.34, 3.2, 28]}, "conductivity_over_relaxation_time_by_axis_1e18_per_ohm_m_s": {"a": {"300 K": [0.048, 0.48, 4.7, 40], "600 K": [0.041, 0.41, 4.0, 35], "900 K": [0.11, 0.35, 3.3, 29]}, "c": {"300 K": [0.05, 0.5, null, null], "600 K": [0.039, 0.39, 3.8, null], "900 K": [0.083, 0.32, 3.1, null]}}, "undoped_seebeck_coefficient_microvolt_per_K": {"600 K": -301, "900 K": -196}, "undoped_seebeck_coefficient_with_scattering_by_density_of_states_microvolt_per_K": {"600 K": -254, "900 K": -147}, "undoped_seebeck_coefficient_by_axis_microvolt_per_K": {"a": {"600 K": -205, "900 K": -114}, "c": {"600 K": -562, "900 K": -445}}, "undoped_conductivity_over_relaxation_time_1e18_per_ohm_m_s": {"600 K": 0.0029, "900 K": 0.091}, "undoped_conductivity_over_relaxation_time_by_axis_1e18_per_ohm_m_s": {"a": {"600 K": 0.0032, "900 K": 0.1}, "c": {"600 K": 0.0024, "900 K": 0.068}}, "undoped_carriers_of_each_sign_per_cm3": {"600 K": 4.8e+16, "900 K": 1.8e+18}, "fermi_level_above_the_conduction_band_bottom_eV": {"300 K": [-0.11, -0.05, 0.02, 0.15], "600 K": [-0.28, -0.16, -0.04, 0.12], "900 K": [-0.42, -0.31, -0.13, 0.08]}, "conductivity_mass_in_electron_masses": {"300 K": [0.58, 0.58, 0.6, 0.73], "600 K": [0.7, 0.7, 0.71, 0.84], "900 K": [0.86, 0.86, 0.87, 0.99]}, "seebeck_mass_in_electron_masses": {"300 K": [2.0, 2.0, 2.1, 2.8], "600 K": [2.4, 2.4, 2.4, 2.6], "900 K": [2.5, 2.5, 2.5, 2.5]}, "highest_power_factor_over_relaxation_time_1e10_W_per_m_K2_s": {"300 K": 25, "600 K": 61, "900 K": 85}, "doping_at_that_power_factor_per_cm3": {"300 K": 7e+20, "600 K": 8e+20, "900 K": 1e+21}, "seebeck_coefficient_at_that_power_factor_microvolt_per_K": {"300 K": -93, "600 K": -151, "900 K": -173}, "with_a_coefficient_of_at_least_100_microvolt_per_K": {"highest_power_factor_over_relaxation_time_1e10_W_per_m_K2_s": {"300 K": 25}, "doping_at_that_power_factor_per_cm3": {"300 K": 6e+20}, "seebeck_coefficient_at_that_power_factor_microvolt_per_K": {"300 K": -101}}, "gap_of_these_bands_eV": 0.87}, "ground_state": {"method": "r²SCAN+rVV10", "program": "dft", "energy_above_hull_meV_per_atom": 0, "magnetic_order": "none"}, "notes_on_the_results": {"notes": ["The undoped crystal's own electrons and holes change the coefficient by 10 μV/K or more up to 10¹⁹ per cm³ at 900 K, and the second set's often at heavier doping and lower temperature too. Those values hang on the gap, and on giving electrons and holes the same relaxation time. r²SCAN usually makes a gap too narrow. HSE06 gives these bands a gap of 1.15 eV.", "The bands have a gap of 0.87 eV, against a gap of 0.89 eV without spin–orbit coupling.", "The sums count the calculated bands' states within 1.2 eV of the band edges, with BoltzTraP2's limit on the Fermi function's argument (fd._FD_XMAX) set to 60. For the second set, our script finds the mean squared velocity at each energy in bins of 0.005 meV, on up to eight randomly shifted k-meshes.", "BoltzTraP2 interpolated the bands from 273 k-points that symmetry leaves distinct, and misses further points near the edges by about 1 meV. The crystal's lattice planes lie up to 14.2 Å apart, so each k-point near a band edge was put on a line of 12 across the zone, at right angles to those planes. As a check, the sums were repeated with lines of half as many, and with a Fourier series that is smoother from one line to the next, each time with other random shifts. That changes the given tables of Seebeck coefficients and conductivities by 5% or less, with a coefficient's size taken as at least 86 μV/K and at most 500. Any that it changes by over 5%, or doesn't give, is null, as is an axis's coefficient wherever its conductivity is. So is any mass or power factor that rests on one, or itself changes by over 10%, or whose best doping isn't settled.", "The undoped values hang on the gap, and the coefficient above all on the assumption that electrons and holes have the same relaxation time. At 600 K they hold only for a perfect crystal, since a real one's defects can outnumber so few carriers. At 300 K so few carriers cross the gap that they aren't given.", "The highest power factor is sought among the dopings of 10¹⁷ to 10²¹ per cm³ that give the coefficient the carriers' own sign, and leave the Fermi level within 0.5 eV of the gap. At 900 K it is still rising at one of those limits. At 300 K its coefficient is under 100 μV/K in size, so the carriers' own conduction of heat would leave a poor thermoelectric."]}, "run_times": {"this_property": ["r²SCAN single point, 2 runs (6 atoms): 2 s (98 k-points) and 3 s (363 k-points) on 4 vCPUs (AMD EPYC).", "r²SCAN single point with band energies, 2 runs (6 atoms, 243 k-points): 3 s (bands at 14 k-points) and 7 s (bands at 91 k-points) on 4 vCPUs (AMD EPYC).", "r²SCAN+SOC single point with band energies, 2 runs (6 atoms, 128 k-points): 22 s (bands at 104 k-points) and 51 s (bands at 32 k-points) on 16 vCPUs.", "r²SCAN+SOC single point with band energies, 2 runs (6 atoms, 128 k-points): 46 s (bands at 10 k-points) and 8.8 min (bands at 169 k-points) on 4 vCPUs.", "BoltzTraP2, band interpolation and Boltzmann transport, 3 runs (6 atoms, 10 bands): from 17 s (273 irreducible k-points) to 24 s (174 irreducible k-points) on 4 vCPUs (AMD EPYC), summing to 62 s.", "Together these used 63 vCPU-minutes."]}}